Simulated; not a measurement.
{"formula": "SrThN2", "space_group": "P6_3/mmc", "property": "band gap", "method": {"name": "HSE06, without phonons or spin–orbit coupling, but for the values that name the coupling", "program": "dft", "known_error": "In our tests on 150 semiconductors to which it gave 1 to 4 eV, HSE06 missed the measured gap by 0.3 eV on average, and was up to about 1 eV too narrow in ionic ones."}, "notes": ["The change that spin–orbit coupling makes to the gap is from HSE06 made self-consistent with it.", "In our tests on 16 gaps under 4 eV, HSE06 with the coupling was 0.2 eV narrower than measured on average, and it can be 1 eV narrower in an ionic crystal."], "values": {"band_gap_eV": 1.84, "gap_type": "indirect", "valence_top_at": "K", "conduction_bottom_at": "M", "least_direct_gap_eV": 1.99, "least_direct_gap_at": "M", "band_gap_with_spin_orbit_eV": 1.72, "gap_type_with_spin_orbit": "indirect, but nearly direct", "least_direct_gap_with_spin_orbit_eV": 1.74}, "structure": {"cell": {"a": 3.707, "c": 12.281}, "sites": [["Sr", "2c", "1/3", "2/3", 0.25], ["Th", "2a", 0, 0, 0], ["N", "4f", "1/3", "2/3", 0.6046]], "relaxed_in": "r²SCAN", "starting_structure": "a calculated one from the Alexandria database"}, "ground_state": {"method": "r²SCAN", "program": "dft", "energy_above_hull_meV_per_atom": 21, "band_gap_eV": 1.21, "band_gap_with_spin_orbit_eV": 1.11, "magnetic_order": "none"}, "notes_on_the_results": {"notes": ["The remaining notes are on the crystal's structure and ground state.", "The crystal lies 21 meV per atom above another structure of this formula, one built by analogy with a form of SrCeN₂, in space group R-3m."]}, "run_times": {"this_property": ["HSE06 single point with band energies, 2 runs (8 atoms): 8 s (50 k-points, bands at 2 k-points) and 18 s (192 k-points, bands at 4 k-points) on 16 vCPUs (Intel Xeon).", "HSE06+SOC single point with band energies (8 atoms, 50 k-points, bands at 2 k-points): 76 s on 16 vCPUs (Intel Xeon).", "Together these used 27 vCPU-minutes."]}}